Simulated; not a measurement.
{"formula": "BaMg2Si2O7", "space_group": "C2/c", "property": "Bader charges", "method": {"name": "r²SCAN, with Bader's analysis of the density", "program": "our DFT code", "known_error": "In our tests on over 100 crystals, our DFT code's and VASP's mean charges of an element differed by 0.01 e in the median, and by about 0.3 e at most, in perchlorates, where our DFT code's match a calculation with all the electrons."}, "notes": ["A Bader charge is not an oxidation state: in a salt it's usually smaller, and in an alloy it also counts how the atoms share the space.", "Our own script averages the atoms' charges, and gives any maximum of the density on a bond between two like atoms of a non-metal or metalloid to those atoms.", "The remaining notes are on the crystal's structure and ground state.", "The gap in r²SCAN is typically 20 to 30% too narrow, by our tests."], "structure": {"cell": {"a": 7.245, "b": 12.688, "c": 13.755, "beta": 90.21}, "sites": [["Ba", "8f", 0.1996, 0.0179, 0.1204], ["Mg", "4e", 0, 0.2293, 0.25], ["Mg", "4e", 0, 0.7691, 0.25], ["Mg", "8f", 0.0391, 0.235, 0.5095], ["Si", "8f", 0.1762, 0.3957, 0.6207], ["Si", "8f", 0.2142, 0.3729, 0.1337], ["O", "8f", 0.0049, 0.3204, 0.8654], ["O", "8f", 0.0762, 0.2741, 0.1138], ["O", "8f", 0.0911, 0.483, 0.1204], ["O", "8f", 0.1148, 0.1158, 0.9408], ["O", "8f", 0.1704, 0.1151, 0.2957], ["O", "8f", 0.222, 0.1418, 0.7536], ["O", "8f", 0.2514, 0.1394, 0.486]], "relaxed_in": "r²SCAN", "starting_structure": "a measured one from the Crystallography Open Database"}, "values": {"mean_charges_e": {"Ba": 1.68, "Mg": 1.76, "Si": 3.31, "O": -1.69}, "mean_basin_volumes_Å3": {"Ba": 24.7, "Mg": 5.0, "Si": 2.8, "O": 16.8}}, "ground_state": {"method": "r²SCAN", "program": "our DFT code", "energy_above_hull_meV_per_atom": 3, "magnetic_order": "none"}, "run_times": {"this_property": ["Our DFT code, r²SCAN single point with Bader charges (48 atoms, 60 k-points): 26 s on 16 vCPUs (AMD EPYC)."]}}